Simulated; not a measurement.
{"formula": "Zn3Al2Te6", "space_group": "R3", "property": "band gap under pressure", "method": {"name": "r²SCAN+rVV10, from cells of slightly less and more volume with the shape and atoms relaxed, at 0 K", "program": "dft", "known_error": "In our tests of r²SCAN on nine mostly stiff crystals without moments, the gap's dE/d ln V was on average 1.0 eV from the measured one and its dE/dP 7 meV per GPa, though a soft crystal's error per GPa can be many times that."}, "notes": ["The slopes leave out spin–orbit coupling, which can change them.", "The remaining notes are on the crystal's structure and ground state.", "The gap in r²SCAN+rVV10 is typically 20 to 30% too narrow, by our tests.", "With spin–orbit coupling a gap in r²SCAN+rVV10 is usually too narrow, so it needn't be nearer the real one than the gap without."], "caution": "Some of these results are doubtful; see the notes after them.", "structure": {"cell": {"a": 7.369, "c": 20.896}, "sites": [["Zn", "9b", 0.0055, 0.3155, 0], ["Al", "3a", 0, 0, 0.1639], ["Al", "3a", 0, 0, 0.4994], ["Te", "3a", 0, 0, 0.2908], ["Te", "3a", 0, 0, 0.6264], ["Te", "3a", 0, 0, 0.9464], ["Te", "9b", 0.0126, 0.3449, 0.4595]], "relaxed_in": "r²SCAN+rVV10", "starting_structure": "a calculated one, made by putting other elements into a structure from the Materials Project or the Crystallography Open Database and relaxing it with the learned potential PET-OMat"}, "values": {"gap_slope_with_pressure_meV_per_GPa": null, "gap_slope_with_log_volume_eV": null, "least_direct_gap_slope_with_log_volume_eV": null, "hydrostatic_bulk_modulus_GPa": 38.8}, "ground_state": {"method": "r²SCAN+rVV10", "program": "dft", "energy_above_hull_meV_per_atom": 19, "band_gap_eV": 2.16, "band_gap_with_spin_orbit_eV": 1.86, "magnetic_order": "none"}, "notes_on_the_results": {"notes": ["With 2% less and more volume (steps of 0.02 in ln V), and the shape and atoms relaxed, the pressure changes by +0.81 and −0.74 GPa, which is a bulk modulus of 38.8 GPa. Each 1% of volume changes a by 0.36% and c by 0.27%.", "The r²SCAN+rVV10 gap changes by −52 meV when squeezed and by −92 meV when stretched. Those make no single slope. The squeezed side alone gives a dE/d ln V of 2.59 eV and the stretched side −4.58, and neither counts as a result.", "The least direct gap changes by +55 meV when squeezed and by −93 meV when stretched. Those make no single slope. The squeezed side alone gives a dE/d ln V of −2.77 eV and the stretched side −4.66, and neither counts as a result."]}, "run_times": {"this_property": ["r²SCAN+rVV10 relaxation in a fixed cell, 5 runs (11 atoms, 5×5×5 k-mesh): from 17 s (3 steps) to 28 s (5 steps) on 16 vCPUs (AMD EPYC), summing to 1.9 min.", "r²SCAN+rVV10 single point with band energies, 3 runs (11 atoms): from 16 s (3×3×3 k-mesh, bands at 15 k-points) to 18 s (50 k-points, bands at 16 k-points) on 4 vCPUs (AMD EPYC), summing to 50 s.", "Together these used 33 vCPU-minutes."]}}